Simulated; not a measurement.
{"formula": "Rb2Se2", "space_group": "P-62m", "property": "point defect", "of": {"defect": "O on Se's site", "site": ["Se", "2e", 0, 0, 0.3045]}, "method": {"name": "r²SCAN+rVV10 supercell at one k-point, searched from several starting structures in PBEsol, corrected for its size, and set against HSE06's band edges", "program": "VASP 6.6.1, with our DFT code for the band edges and the permittivity, and pydefect 0.10.1 for the correction", "known_error": "This sort of defect wasn't checked systematically, but donors' levels deeper than 0.1 eV were 0.4 eV from measured ones on average, and anion vacancies' 0.6 eV, and localised holes were up to 0.8 eV too deep; formation energies were 0.5 eV off for Schottky and Frenkel pairs, nearly all in halides, and a like calculation of neutral oxygen vacancies was 0.8 eV off."}, "notes": ["Charges from +2 to −2 were calculated, in a supercell of 48 atoms whose images lie 11.1 Å apart. There, at one mean-value k-point, away from Γ, VASP relaxed 20 defect structures with PBEsol, and then, with r²SCAN+rVV10, the best at each charge that the defect held. A relaxation stops, often at its first step in the second functional, once it is predicted to gain under 4 meV more in the first or 8 meV in the second, and that gain is counted. One that runs out of steps may have up to 50 meV left. The size correction (after Kumagai and Oba) uses a static permittivity of 4.7 to 6.8 by axis. Of two sites it is on the one that is lowest at a charge of 0, by 0.08 eV in PBEsol. Its other charges were started only there, and on another site its levels may differ.", "O₂ is taken as no richer than at 1000 K and 1 bar, and all else is at 0 K.", "The remaining notes are on the crystal's structure and ground state.", "A real form can lie above another if it is made at high pressure or temperature. DFT can also misrank two forms, as r²SCAN puts rutile above anatase, and hcp Co above bcc.", "The gap in r²SCAN+rVV10 is typically 20 to 30% too narrow, by our tests."], "caution": "Some of these results are doubtful; see the notes after them.", "structure": {"cell": {"a": 9.272, "c": 6.145}, "sites": [["Rb", "3f", 0.3134, 0, 0], ["Rb", "3g", 0.6479, 0, 0.5], ["Se", "2e", 0, 0, 0.3045], ["Se", "4h", "1/3", "2/3", 0.1969]], "relaxed_in": "r²SCAN+rVV10", "starting_structure": "a calculated one from the Materials Project"}, "values": {"host_band_gap_eV": 1.87, "stable_charges": [1, 0, -2], "transition_levels": [{"charges": "+1/0", "above_valence_band_eV": 0.6, "below_conduction_band_eV": 1.27, "kind": "hole localised at the defect"}, {"charges": "0/-2", "above_valence_band_eV": 1.83, "below_conduction_band_eV": 0.04}], "formation_energy_with_fermi_level_at_valence_band_top_eV": {"+1": 0.56, "0": 1.17, "-1": 3.23, "-2": 4.83}, "formation_energy_with_fermi_level_in_mid_gap_eV": 1.17, "growth_for_these_energies": {"favours_the_defect": "most", "chemical_potentials_from_elements_at_0_K_eV": {"O": -1.97, "Se": -0.57}, "in_equilibrium_with": ["solid Rb₅Se₃ (structure by analogy)", "solid Rb₂SeO₃ (structure by analogy)"]}, "unpaired_electrons": {"+1": 1, "0": 0, "-2": 0}, "capture_of_a_carrier": {"charge_before": 1, "captures": "electron", "zero_phonon_line_eV": 1.27, "relaxation_energy_eV": 0.69, "mean_phonon_energy_meV": null, "huang_rhys_factor": null, "classical_barrier_to_nonradiative_capture_eV": null, "emission_peak_if_radiative_eV": 0.58, "emission_width_at_300_K_eV": 0.48}}, "ground_state": {"method": "r²SCAN+rVV10", "program": "our DFT code", "energy_above_hull_meV_per_atom": 14, "magnetic_order": "none"}, "notes_on_the_results": {"notes": ["Aligned by the mean electrostatic potential, HSE06's valence-band top lies 0.35 eV below r²SCAN+rVV10's, and its conduction-band bottom 0.36 eV above r²SCAN+rVV10's, whose gap is 1.17 eV with the supercell's settings. Unless it is said below, a deep level stays put while those edges move, so its depth changes by that edge's shift.", "At the level (+1/0) the hole is localised on and around one O (one with 3 Rb and 1 Se neighbours). Its energy is taken from the orbital that it empties, in the distorted cell with that orbital filled, since r²SCAN would spread it out, and moves with the valence-band top from r²SCAN to HSE06. The level (0/−2) takes more than one electron at once (negative U), and there the charge −1 lies 0.23 eV higher.", "At a charge of 0, it has 1 Se at 1.76 Å, where Se had 1 Se at 2.40 Å (of which 1 Se is now 4.67 Å away), and lies 3.3 Å off the site, and one Se atom has moved 1.0 Å towards the defect's site. At a charge of −2, it has 1 Se at 1.90 Å, where Se had 1 Se at 2.40 Å (of which 1 Se is now 3.95 Å away), and lies 1.5 Å off the site, and one Rb atom has moved 0.9 Å towards the defect's site. At a charge of +1 the defect has the localised hole. 48% of its orbital is on one O, with 42% on one Se nearby. The O's bond to Se, of 1.76 Å, lengthens by 2.10 Å, and its 3 bonds to Rb, of 2.74 to 2.77 Å, lengthen by between 0.45 and 3.24 Å. The O moves 3.42 Å relative to those neighbours. A bond forms between one O and one Se, which close from 4.67 to 1.76 Å. A bond breaks between one O and one Se, which part from 1.76 to 3.86 Å.", "At a charge of +1 the defect can capture an electron from the conduction-band bottom, which frees 1.27 eV. The atoms then rearrange, by 15.9 amu^½ Å in mass-weighted distance, and give 0.69 eV to phonons, so the emission peaks at 0.58 eV. Of that relaxation, 0.19 eV is the correction for the cell's size, mostly for the ions' polarisation beyond it. The motion and its forces are only those within the cell. An atom moves by 1.5 Å or more, so that distance is too long if a like site lies nearer. By the forces that set off that motion, the phonons' mean energy is 38 meV, and so the Huang–Rhys factor is 18. That makes the band 0.38 eV wide at half its height in the cold, and 0.48 eV at 300 K. The two states' parabolas cross 0.12 eV up, which is the classical barrier to capture without light. Any error in HSE06's gap passes into these energies. One pair of parabolas doesn't describe so long a move, so the phonons' energy, the Huang–Rhys factor and the barrier can't be trusted. In our tests in GaN, this method's emission peaks were 0.15 to 0.9 eV too low.", "That near the conduction-band bottom, and at so high a charge, (0/−2) may not lie in the gap at all, given the error of the correction for the cell's size.", "By this method a hole also traps itself in the perfect crystal, by 0.23 eV, so no more than the rest of its depth binds it to the defect.", "The level (0/−2) lies inside r²SCAN's own conduction band, and would leave the gap if it moved with that edge to HSE06's. At a charge of 0 it has moved so far that it is really an interstitial beside a vacancy. An electron that might trap itself beside it wasn't sought. Only the nearest neighbours are listed, so longer bonds may be left out.", "The remaining notes are on the crystal's structure and ground state.", "The crystal lies 14 meV per atom above another structure of this formula, one built by analogy with a form of RbTe, in space group Pbam."]}, "run_times": {"this_property": ["Our DFT code, r²SCAN single point, 2 runs (12 atoms): 17 s (36 k-points) and 27 s (96 k-points) on 4 vCPUs (AMD EPYC).", "Our DFT code, r²SCAN single point with band energies (12 atoms, 36 k-points, bands at 44 k-points): 20 s on 16 vCPUs (AMD EPYC).", "Our DFT code, r²SCAN single point with band energies, 2 runs (12 atoms, 36 k-points): 22 s (bands at 6 k-points) and 25 s (bands at 12 k-points) on 4 vCPUs (AMD EPYC).", "Our DFT code, HSE06 single point with band energies (12 atoms, 45 k-points, bands at 1 k-point): 81 s on 16 vCPUs (AMD EPYC).", "Our DFT code, r²SCAN single point with band energies (12 atoms, 80 k-points, bands at 4 k-points): 17 s on 4 vCPUs (AMD EPYC).", "Our DFT code, r²SCAN DFPT Γ-point phonons, permittivity and Born charges with their ground state (12 atoms, 45 k-points, further k-points of its own for the field's response): 79 s on 16 vCPUs (AMD EPYC).", "pydefect, finite-size charge corrections, 45 runs: 2 to 7 s each on 4 vCPUs (AMD EPYC), summing to 2.1 min.", "Its runs, timed or not, include those on the perfect crystal, and any on an element, but not those behind its hull of competing phases."]}}